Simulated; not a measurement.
{"formula": "AgGa(SeO4)2", "space_group": "C2/m", "property": "band gap", "method": {"name": "HSE06, without phonons or spin–orbit coupling, but for the values that name the coupling", "program": "dft", "known_error": "In our tests on 80 compounds of Cu or Ag, HSE06 missed the measured gap by 0.35 eV on average, and was usually too narrow."}, "notes": ["HSE06's band edges were sought on its k-mesh, at points where the ground state's bands lie at or near their edges, and where its own levels pointed to a narrower gap. So a place that symmetry doesn't fix is usually taken from those bands, and is only rough.", "Coordinates of k are in the reciprocal axes of the conventional cell."], "values": {"band_gap_eV": 3.22, "gap_type": "indirect", "valence_top_at": "near k = (0.29, 0.56, 0.39)", "conduction_bottom_at": "Γ", "least_direct_gap_eV": 3.38, "least_direct_gap_at": "Γ", "band_gap_with_spin_orbit_eV": 3.17}, "structure": {"cell": {"a": 8.141, "b": 5.401, "c": 7.264, "beta": 87.43}, "sites": [["Ag", "2a", 0, 0, 0], ["Ga", "2c", 0, 0, 0.5], ["Se", "4i", 0.365, 0, 0.2829], ["O", "4i", 0.2361, 0, 0.4649], ["O", "4i", 0.2873, 0, 0.083], ["O", "8j", 0.0144, 0.2518, 0.699]], "relaxed_in": "r²SCAN", "starting_structure": "a calculated one, made by putting other elements into a structure from the Materials Project or the Crystallography Open Database and relaxing it with the learned potential PET-OMat"}, "ground_state": {"method": "r²SCAN", "program": "dft", "energy_above_hull_meV_per_atom": 0, "band_gap_eV": 1.83, "magnetic_order": "none"}, "notes_on_the_results": {"notes": ["The gap with spin–orbit coupling is HSE06's, less the 0.05 eV that the coupling takes from the gap in r²SCAN on this structure."]}, "run_times": {"this_property": ["HSE06 single point with band energies (12 atoms, 64 k-points, bands at 4 k-points): 21 s on 16 vCPUs (AMD EPYC).", "r²SCAN+SOC single point with band energies (12 atoms, 64 k-points, with a search for the band edges over many further k-points): 13 s on 16 vCPUs (AMD EPYC).", "Together these used 9.1 vCPU-minutes.", "Of these, the runs added for a study of the band edges with spin–orbit coupling (methods run: r²SCAN+SOC) used 3.5 vCPU-minutes.", "A calculation may also rest on runs that weren't added for it."]}}